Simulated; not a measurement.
{"material": "amorphous SiO₂/largely crystalline HfO₂ with an oxide layer of 75% Tb and 25% Pr", "family": "dipole layers between amorphous silica and largely crystalline hafnia", "design": {"dopant": "Pr", "codopant": "Tb", "share": 75}, "added_cations_1e14_per_cm2": {"Pr": 1.81, "Tb": 5.44}, "method": "Learned potentials made this structure. NEP89 quenched the two films, and PET-MAD relaxed them, and then, with every mass set to 25 u, melted the middle of the stack at 5000 K, held it at 3200 K for 4.5 ps, cooled it to 1400 K in 9 ps and then to 100 K, and relaxed it. r²SCAN in our DFT code at 500 eV (PAW, Γ point, dipole correction) then relaxed it for up to 12 steps, towards 0.12 eV/Å. Atoms tagged 0 stayed where the potentials put them, and those tagged 2 moved as one body. The undoped stacks' and crystalline oxides' values were calculated beforehand in our DFT code, with the same PAW files. A threshold shift is the vacuum step of a blank, which is the same stack with a layer of HfO₂, less this stack's. The learned potential is poor for open 4f shells, so it melted La in place of Pr, and only the DFT relaxation tells the two apart. There Pr is trivalent, with its 4f electrons held in the core, so their levels are left out of the gap. The learned potential is poor for open 4f shells, so it melted Y in place of Tb, and only the DFT relaxation tells the two apart. There Tb is trivalent, with its 4f electrons held in the core, so their levels are left out of the gap.", "check_against_measurements": "This method missed its check: for six elements, differences between mean shifts were 0.32 V off, where 0.25 was allowed and predicting no change gives 0.44. That supports a large change's direction, and not its size. The other quantities are unchecked. No measured shift was compared for Pr. No measured shift was compared for Tb.", "limits": "There is no silicon channel, gate metal or fixed charge, and the layer was put at the interface by hand. The potentials have no explicit long-range electrostatics. PET-MAD's energies favour large dipoles more than r²SCAN's do, so it probably exaggerates differences between layers. The slab's free faces can set its gap. The melt's height is fixed by an assumed volume for each oxide, which the added thickness mostly repeats.", "note": "This is one small glass. Its step scatters from glass to glass by 0.6 to 1.2 V, depending on the layer, so only the mean of many is a prediction. A state's shares are as our DFT code divides it among the atoms, and another division would give other shares.", "caution": "Some of these results are doubtful; see the notes after them.", "zero_of_the_shifts": "The blank only adds HfO₂ to HfO₂, which should shift nothing, yet its vacuum step lies 0.26 ± 0.05 V from that of the stack with no layer, for an unknown cause. So the zero of these shifts is unsure by about that much, and those from the blank were mostly more negative than the measured ones.", "threshold_shift_of_all_cells_V": {"mean": -0.464, "standard_error": 0.074, "cells": 128, "mean_from_the_stack_with_no_layer": -0.199}, "r2SCAN": {"vacuum_step_hafnia_less_silica_eV": -0.752, "slab_gap_eV": 3.996, "highest_filled_state_shares": {"O": 0.94, "Si": 0.01, "Hf": 0.0, "Pr": 0.0, "Tb": 0.05}, "lowest_empty_state_shares": {"O": 0.56, "Si": 0.12, "Hf": 0.24, "Pr": 0.01, "Tb": 0.08}, "threshold_shift_V": -0.016, "largest_force_left_eV_per_angstrom": 0.146, "dopants": {"Pr": {"effective_coordination_number": 5.33, "oxygen_bond_angstrom": 2.434, "share_of_its_oxygens_on_Si": 0.62, "share_of_its_oxygens_on_Hf": 0.46}, "Tb": {"effective_coordination_number": 4.76, "oxygen_bond_angstrom": 2.254, "share_of_its_oxygens_on_Si": 0.52, "share_of_its_oxygens_on_Hf": 0.52}}, "Si_O_Si_bridges": 41, "oxygens_on_one_Si": 15, "O_O_bonds": 0}, "structure_from_the_learned_potentials": {"cell_angstrom": [10.5, 10.5, 29.0], "elements": "O Si Si O O Si Si O O Si O O O O O O Si Si O O O O O Si O O O O O Si O O Si Si Si O O O O O Si O Si O O Si O Si O O O O O O Si Si Si O Si O Si O O O O O Si Si Si O O O O O Hf O O O O O Hf O Hf O Hf O O O O Hf O O O O O Hf O Hf Hf O Hf O O Hf Hf O O O O Hf O O Hf O O Hf Hf O Hf Hf O Hf Hf O O O Hf O O O O Hf O Hf O O Hf Hf O O O O O O Pr O Tb O Tb O Tb O O Tb O Tb Pr O O O O Tb O O", "tags": "10001001011011011111001100001111101001110010110010011001110010110010011122221221212122121122222112222121121211221221121211111121211221122211111111111111111111111111", "positions_angstrom": [[1.107, 3.969, 10.516], [0.858, 0.258, 6.39], [0.683, 7.931, 6.042], [0.767, 7.976, 7.673], [1.31, 6.752, 15.028], [5.648, 7.048, 6.297], [1.409, 3.101, 6.456], [2.556, 6.037, 10.399], [6.904, 7.275, 5.245], [5.412, 5.504, 14.933], [8.422, 1.577, 10.228], [8.52, 2.298, 7.918], [4.291, 4.38, 9.022], [6.466, 9.308, 9.349], [2.857, 6.079, 7.762], [1.99, 0.22, 14.771], [2.521, 9.803, 13.594], [4.822, 3.196, 10.02], [10.422, 6.463, 10.374], [1.745, 9.246, 10.158], [10.346, 3.455, 6.197], [1.143, 9.414, 5.508], [1.166, 1.384, 10.112], [9.166, 0.106, 10.572], [4.306, 6.373, 5.641], [8.108, 4.556, 6.696], [7.948, 8.412, 7.329], [8.141, 2.042, 5.445], [7.98, 9.862, 11.355], [7.443, 2.387, 9.156], [9.67, 7.543, 13.531], [4.06, 9.416, 14.018], [5.165, 0.159, 14.388], [8.178, 8.204, 5.709], [6.962, 8.741, 10.805], [1.36, 10.481, 7.913], [1.685, 6.778, 5.515], [5.872, 1.975, 9.553], [5.821, 8.561, 11.907], [1.816, 8.39, 13.139], [8.206, 0.493, 5.998], [6.148, 6.028, 7.445], [0.7, 7.178, 13.588], [6.993, 0.261, 7.093], [2.469, 0.217, 12.218], [1.35, 0.097, 11.064], [1.627, 2.932, 8.042], [8.802, 3.104, 6.522], [9.859, 9.717, 9.348], [5.395, 8.51, 7.026], [6.852, 3.969, 8.948], [8.524, 4.887, 11.265], [4.755, 6.866, 9.876], [9.749, 0.4, 6.513], [2.838, 5.842, 6.168], [1.835, 2.763, 9.654], [8.803, 6.166, 10.364], [5.593, 3.721, 14.268], [6.639, 9.308, 7.762], [1.596, 1.596, 5.822], [1.11, 5.551, 10.962], [2.412, 4.269, 5.883], [5.209, 3.777, 11.501], [5.494, 7.098, 15.529], [9.667, 7.594, 5.519], [8.064, 9.692, 5.004], [3.705, 5.897, 9.172], [0.899, 9.18, 8.764], [7.376, 5.182, 8.014], [8.515, 5.979, 8.781], [1.187, 5.881, 12.573], [3.341, 2.497, 10.26], [4.58, 6.524, 22.185], [4.25, 8.274, 23.996], [3.101, 10.024, 23.57], [7.058, 4.774, 23.95], [5.752, 10.072, 18.28], [9.503, 8.277, 23.993], [7.101, 10.027, 21.99], [3.319, 4.802, 19.745], [0.437, 1.274, 22.464], [0.233, 10.047, 18.486], [5.694, 4.773, 22.471], [8.228, 8.419, 19.535], [3.104, 3.024, 23.568], [1.806, 4.779, 23.946], [0.575, 1.333, 16.628], [7.107, 6.518, 21.988], [5.791, 4.681, 16.392], [10.223, 4.797, 18.466], [4.577, 3.024, 22.177], [4.576, 10.027, 22.185], [9.828, 6.528, 22.18], [1.805, 1.274, 23.936], [9.502, 4.779, 23.996], [2.506, 1.426, 16.32], [5.867, 8.26, 20.438], [8.357, 6.524, 23.573], [5.692, 1.276, 22.475], [9.5, 1.27, 23.992], [8.355, 3.025, 23.578], [9.034, 3.378, 19.363], [1.852, 3.028, 21.984], [4.585, 1.204, 18.645], [2.06, 6.634, 19.86], [7.107, 3.025, 21.992], [8.257, 0.949, 19.444], [9.828, 3.028, 22.188], [0.779, 8.241, 20.391], [2.161, 5.166, 15.784], [9.822, 10.024, 22.175], [7.061, 8.274, 23.942], [9.986, 1.503, 18.443], [1.852, 10.021, 21.983], [1.856, 6.524, 21.983], [7.261, 2.822, 19.884], [7.077, 6.664, 19.82], [4.246, 1.279, 23.996], [1.812, 9.984, 19.728], [3.104, 6.523, 23.571], [0.897, 3.058, 18.423], [4.826, 4.678, 18.253], [2.171, 3.053, 19.905], [6.01, 2.795, 18.246], [0.752, 4.825, 20.32], [5.861, 1.26, 20.366], [0.443, 4.778, 22.469], [3.369, 5.74, 17.207], [1.808, 8.276, 23.94], [3.199, 1.257, 20.081], [0.658, 1.324, 20.307], [8.355, 10.024, 23.572], [7.058, 1.278, 23.951], [6.993, 9.914, 19.877], [3.058, 8.275, 19.262], [4.248, 4.77, 23.991], [0.441, 8.278, 22.465], [5.69, 8.275, 22.472], [3.484, 2.788, 17.833], [6.218, 4.672, 20.161], [8.644, 6.014, 18.706], [0.232, 4.606, 16.426], [8.69, 2.291, 16.932], [4.663, 1.06, 15.753], [4.516, 8.234, 17.297], [3.003, 0.068, 17.814], [7.19, 4.082, 12.712], [5.018, 1.248, 13.215], [10.084, 2.814, 15.378], [5.635, 6.534, 18.453], [6.706, 2.622, 15.914], [8.238, 3.07, 14.311], [0.861, 6.51, 18.272], [3.892, 3.014, 13.274], [6.576, 10.005, 14.716], [7.595, 8.017, 14.527], [4.269, 7.089, 12.158], [3.798, 5.418, 14.351], [2.242, 3.16, 15.058], [7.843, 7.388, 10.775], [6.426, 5.966, 13.612], [9.724, 8.074, 18.008], [8.545, 8.138, 16.325], [10.357, 0.112, 11.716]]}, "structure_after_r2SCAN": {"cell_angstrom": [10.5, 10.5, 29.0], "elements": "O Si Si O O Si Si O O Si O O O O O O Si Si O O O O O Si O O O O O Si O O Si Si Si O O O O O Si O Si O O Si O Si O O O O O O Si Si Si O Si O Si O O O O O Si Si Si O O O O O Hf O O O O O Hf O Hf O Hf O O O O Hf O O O O O Hf O Hf Hf O Hf O O Hf Hf O O O O Hf O O Hf O O Hf Hf O Hf Hf O Hf Hf O O O Hf O O O O Hf O Hf O O Hf Hf O O O O O O Pr O Tb O Tb O Tb O O Tb O Tb Pr O O O O Tb O O", "tags": "10001001011011011111001100001111101001110010110010011001110010110010011122221221212122121122222112222121121211221221121211111121211221122211111111111111111111111111", "positions_angstrom": [[1.085, 3.753, 10.496], [0.858, 0.258, 6.39], [0.683, 7.931, 6.042], [0.767, 7.976, 7.673], [1.566, 6.51, 14.834], [5.648, 7.048, 6.297], [1.409, 3.101, 6.456], [2.708, 5.709, 10.423], [6.904, 7.275, 5.245], [5.535, 4.883, 14.446], [8.368, 1.695, 10.267], [8.52, 2.298, 7.918], [4.255, 4.211, 8.763], [6.49, 9.201, 9.353], [2.857, 6.079, 7.762], [2.183, -0.732, 14.741], [2.644, 9.301, 13.33], [4.803, 3.07, 9.786], [10.663, 6.31, 10.19], [1.685, 9.164, 10.173], [10.346, 3.455, 6.197], [1.143, 9.414, 5.508], [1.188, 1.262, 10.106], [9.135, 0.179, 10.574], [4.306, 6.373, 5.641], [8.108, 4.556, 6.696], [7.948, 8.412, 7.329], [8.141, 2.042, 5.445], [7.908, 9.976, 11.313], [7.415, 2.381, 9.081], [9.836, 7.326, 13.42], [4.242, 8.987, 13.389], [5.299, -0.233, 13.771], [8.178, 8.204, 5.709], [7.171, 8.651, 10.752], [1.36, 10.481, 7.913], [1.685, 6.778, 5.515], [5.857, 1.878, 9.268], [6.264, 8.064, 11.92], [1.958, 7.948, 12.736], [8.206, 0.493, 5.998], [6.148, 6.028, 7.445], [0.841, 6.874, 13.426], [6.993, 0.261, 7.093], [2.4, 0.055, 12.258], [1.292, -0.002, 11.083], [1.627, 2.932, 8.042], [8.802, 3.104, 6.522], [9.855, 9.821, 9.347], [5.395, 8.51, 7.026], [6.852, 3.969, 8.948], [8.661, 4.954, 11.201], [4.859, 6.641, 9.795], [9.749, 0.4, 6.513], [2.838, 5.842, 6.168], [1.842, 2.622, 9.61], [9.027, 6.174, 10.263], [5.776, 3.189, 13.794], [6.639, 9.308, 7.762], [1.596, 1.596, 5.822], [1.206, 5.318, 10.9], [2.412, 4.269, 5.883], [5.225, 3.629, 11.234], [5.381, 6.547, 14.88], [9.667, 7.594, 5.519], [8.064, 9.692, 5.004], [3.752, 5.737, 9.109], [0.899, 9.18, 8.764], [7.376, 5.182, 8.014], [8.556, 5.951, 8.728], [1.147, 5.49, 12.516], [3.365, 2.337, 10.142], [4.759, 5.798, 21.503], [4.429, 7.547, 23.314], [3.28, 9.298, 22.888], [7.238, 4.048, 23.268], [5.888, 9.412, 17.642], [9.682, 7.55, 23.312], [7.28, 9.301, 21.309], [3.496, 4.122, 19.213], [0.616, 0.548, 21.782], [0.404, 9.344, 17.817], [5.873, 4.047, 21.79], [8.453, 7.681, 18.986], [3.283, 2.297, 22.886], [1.985, 4.053, 23.264], [0.504, 0.644, 15.878], [7.286, 5.792, 21.307], [5.96, 4.132, 15.891], [10.272, 3.999, 17.718], [4.756, 2.298, 21.495], [4.755, 9.3, 21.504], [10.007, 5.801, 21.499], [1.984, 0.548, 23.254], [9.681, 4.053, 23.315], [2.497, 0.903, 15.902], [6.035, 7.579, 19.752], [8.536, 5.798, 22.892], [5.871, 0.55, 21.793], [9.679, 0.544, 23.31], [8.534, 2.299, 22.897], [9.313, 2.595, 18.889], [2.031, 2.302, 21.302], [4.751, 0.538, 18.109], [2.183, 5.865, 19.168], [7.286, 2.298, 21.31], [8.372, 0.236, 18.585], [10.007, 2.302, 21.506], [0.912, 7.506, 19.701], [2.244, 4.685, 15.274], [10.001, 9.298, 21.493], [7.24, 7.547, 23.26], [10.151, 0.803, 17.77], [2.031, 9.295, 21.301], [2.035, 5.797, 21.302], [7.473, 2.113, 19.21], [7.253, 5.968, 19.162], [4.425, 0.552, 23.314], [1.969, 9.267, 19.077], [3.283, 5.797, 22.89], [1.166, 2.307, 17.58], [4.999, 4.004, 17.718], [2.336, 2.374, 19.226], [6.187, 2.1, 17.608], [0.908, 4.049, 19.601], [6.1, 0.546, 19.72], [0.622, 4.052, 21.787], [3.47, 5.049, 16.723], [1.988, 7.55, 23.259], [3.398, 0.59, 19.557], [0.831, 0.639, 19.587], [8.534, 9.297, 22.89], [7.237, 0.552, 23.269], [7.191, 9.185, 19.19], [3.163, 7.55, 18.614], [4.427, 4.044, 23.309], [0.62, 7.551, 21.784], [5.869, 7.549, 21.79], [3.671, 2.156, 17.381], [6.402, 3.957, 19.495], [8.768, 5.255, 18.022], [0.309, 4.112, 15.682], [8.936, 2.123, 16.416], [4.551, 0.733, 14.959], [4.633, 7.609, 16.784], [3.143, -0.536, 17.299], [7.342, 3.568, 12.196], [5.32, 0.761, 12.512], [10.248, 2.278, 14.666], [5.767, 5.879, 17.864], [6.904, 2.005, 15.338], [8.35, 2.396, 13.687], [0.966, 5.698, 17.605], [3.998, 2.428, 12.911], [6.664, 9.719, 14.39], [7.642, 7.607, 14.086], [4.538, 6.643, 12.131], [3.886, 4.758, 13.859], [2.282, 2.568, 14.578], [8.398, 7.614, 10.582], [6.592, 5.419, 13.216], [9.897, 7.362, 17.376], [8.324, 7.614, 16.018], [10.306, 0.154, 11.746]]}, "notes_on_the_results": {"known_limit": "Where our DFT code holds a lanthanide's 4f shell in the core, it uses pslibrary's PAW files with an added f projector. That projector was set by agreement with VASP, so a repeat in VASP isn't wholly independent. "}, "run_times": ["melt and quench of 2 cells with the learned potential PET-MAD, 64 runs (164 atoms): 2,642 to 5,636 s each on 4 vCPUs (AMD EPYC, Intel Xeon).", "r²SCAN relaxation in our DFT code, 128 runs (164 atoms): 145 to 1,518 s each on 16 vCPUs (AMD EPYC, Intel Xeon).", "HSE06 single point in our DFT code, 4 runs (164 atoms): 459 to 726 s each on 16 vCPUs (AMD EPYC)."]}